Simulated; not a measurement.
{"formula": "MnCoAs6", "space_group": "C2/m", "property": "band gap", "method": {"name": "HSE06, without phonons or spin–orbit coupling", "program": "dft", "known_error": "In our tests HSE06 closed several narrow gaps, of up to 0.3 eV, and an optical one of 0.75 eV. A zero can also be false where the real crystal has a lower symmetry."}, "notes": ["The run keeps the crystal's symmetry, so it could miss a gap that needs orbitals or charges to order.", "The remaining notes are on the crystal's structure and ground state.", "r²SCAN puts the magnetic metals Cr, Fe and Co too low in energy beside many of their compounds, so one that has been made can seem unstable, most of all where that element is among its competing phases.", "r²SCAN can give a metal moments that are too large, or that the real one lacks, and can choose the wrong order."], "values": {"band_gap_eV": 0.0}, "structure": {"cell": {"a": 11.773, "b": 8.358, "c": 8.4, "beta": 134.58}, "sites": [["Mn", "4e", 0.25, 0.25, 0], ["Co", "4f", 0.25, 0.25, 0.5], ["As", "4i", 0.1473, 0, 0.7929], ["As", "4i", 0.1614, 0, 0.5121], ["As", "8j", 0.0072, 0.3518, 0.3531], ["As", "8j", 0.1477, 0.1552, 0.1562]], "relaxed_in": "r²SCAN", "starting_structure": "a calculated one from the Alexandria database"}, "ground_state": {"method": "r²SCAN", "program": "dft", "energy_above_hull_meV_per_atom": 48, "band_gap_eV": 0.0, "magnetic_order": "antiferromagnetic"}, "run_times": {"this_property": ["HSE06 single point with band energies (16 atoms, 60 k-points, bands at 12 k-points, spin-polarised): 3.3 min on 16 vCPUs (AMD EPYC).", "HSE06 single point (16 atoms, 60 k-points, spin-polarised): 2.5 min on 16 vCPUs (AMD EPYC).", "Together these used 93 vCPU-minutes."]}}